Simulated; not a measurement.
{"formula": "Lu2WO6", "space_group": "C2/c", "property": "electric field gradients and quadrupole couplings", "method": {"name": "r²SCAN", "program": "dft", "known_error": "In our tests on 74 crystals, 83 quadrupole couplings of various elements lay typically 10% from the measured ones, and within 25% four times in five, though small ones can be far off."}, "notes": ["The gradients are for atoms at rest. Vzz is the tensor's principal value of largest size. A coupling is the size of eQVzz/h, for the isotope's tabulated quadrupole moment Q (Stone, IAEA, INDC(NDS)-0833, 2021). A site's number counts its element's sites in the structure's order.", "Spin–orbit coupling is left out, which can move the gradients at and beside Lu and W. In our tests it moved some heavy elements' by next to nothing, and Bi's in Bi₂Se₃ by over half.", "We haven't compared a gradient at W with measurement, so the known error doesn't cover it.", "The remaining notes are on the crystal's structure and ground state.", "The gap in r²SCAN is typically 20 to 30% too narrow, by our tests."], "caution": "Some of these results are doubtful; see the notes after them.", "values": {"sites": {"Lu1": {"Vzz_1e21_V_per_m2": 10.4, "asymmetry": 0.55, "isotope": "175Lu", "quadrupole_coupling_size_MHz": 875, "highest_NQR_line_MHz": 182}, "Lu2": {"Vzz_1e21_V_per_m2": -8.08, "asymmetry": 0.47, "isotope": "175Lu", "quadrupole_coupling_size_MHz": 682, "highest_NQR_line_MHz": 143}, "Lu3": {"Vzz_1e21_V_per_m2": 17.9, "asymmetry": 0.8, "isotope": "175Lu", "quadrupole_coupling_size_MHz": 1509, "highest_NQR_line_MHz": 301}, "W": {"Vzz_1e21_V_per_m2": 29.4, "asymmetry": 0.64}, "O1": {"Vzz_1e21_V_per_m2": 3.31, "asymmetry": 0.57, "Vzz_axis": "towards a neighbouring W", "isotope": "17O", "quadrupole_coupling_size_MHz": 2.05, "highest_NQR_line_MHz": 0.582}, "O2": {"Vzz_1e21_V_per_m2": 3.23, "asymmetry": 0.82, "Vzz_axis": "at 15° to its shortest bond (to W)", "isotope": "17O", "quadrupole_coupling_size_MHz": 2.0, "highest_NQR_line_MHz": 0.545}, "O3": {"Vzz_1e21_V_per_m2": -1.74, "asymmetry": 0.79, "Vzz_axis": "at 49° to its shortest bond (to Lu)", "isotope": "17O", "quadrupole_coupling_size_MHz": 1.08, "highest_NQR_line_MHz": 0.295}, "O4": {"Vzz_1e21_V_per_m2": 3.38, "asymmetry": 0.05, "Vzz_axis": "at 17° to its shortest bond (to W)", "isotope": "17O", "quadrupole_coupling_size_MHz": 2.09, "highest_NQR_line_MHz": 0.628}, "O5": {"Vzz_1e21_V_per_m2": -1.46, "asymmetry": 0.6, "Vzz_axis": "at 88° to its shortest bond (to W)", "isotope": "17O", "quadrupole_coupling_size_MHz": 0.906, "highest_NQR_line_MHz": 0.256}, "O6": {"Vzz_1e21_V_per_m2": 4.03, "asymmetry": 0.78, "Vzz_axis": "at 19° to its shortest bond (to W)", "isotope": "17O", "quadrupole_coupling_size_MHz": 2.5, "highest_NQR_line_MHz": 0.685}}}, "structure": {"cell": {"a": 16.077, "b": 10.866, "c": 5.262, "beta": 107.94}, "sites": [["Lu", "4e", 0, 0.1043, 0.25], ["Lu", "4e", 0, 0.6359, 0.25], ["Lu", "8f", 0.1688, 0.1154, 0.8791], ["W", "8f", 0.1541, 0.3562, 0.4334], ["O", "8f", 0.0788, 0.4685, 0.4839], ["O", "8f", 0.0737, 0.2345, 0.5743], ["O", "8f", 0.0913, 0.0193, 0.0785], ["O", "8f", 0.1044, 0.2811, 0.1131], ["O", "8f", 0.237, 0.4508, 0.3608], ["O", "8f", 0.2314, 0.2932, 0.7412]], "relaxed_in": "r²SCAN", "starting_structure": "a calculated one from the Alexandria database"}, "ground_state": {"method": "r²SCAN", "program": "dft", "energy_above_hull_meV_per_atom": 23, "magnetic_order": "none"}, "notes_on_the_results": {"notes": ["By Löwdin's projections, O1's p orbital along the axis of Vzz holds 1.55 electrons, and the two across it 1.66 each on average; O4's p orbital along the axis of Vzz holds 1.55 electrons, and the two across it 1.67 each on average; O6's p orbital along the axis of Vzz holds 1.56 electrons, and the two across it 1.68 each on average. These counts move charge from anions to cations, so they compare only between sites with like neighbours, and to about 0.03 electron. In our tests an imbalance of under 0.2 electron followed the gradient poorly.", "Where the asymmetry is near 1, Vzz's sign and axis say little.", "The remaining notes are on the crystal's structure and ground state.", "The crystal lies 23 meV per atom above another structure of this formula, a measured one (COD 7712111) in space group P2/c."]}, "run_times": {"this_property": ["r²SCAN single point with electric field gradients (36 atoms, 105 k-points): 40 s on 16 vCPUs (AMD EPYC).", "r²SCAN single point (36 atoms, 105 k-points): 46 s on 16 vCPUs (AMD EPYC).", "Together these used 23 vCPU-minutes."]}}